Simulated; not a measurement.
{"step": "AlH(CH3)2F* → AlH(CH3)2* + F*", "face": "RuAl(100)", "about": "Part of a network of reactions for the thermal atomic layer deposition of RuAl on itself. The slab was cut from the crystal at rev-vdW-DF2's lattice (a = 2.993 Å), and is 8.8 Å thick, with its lowest 57% of atoms held and Al outermost. In rev-vdW-DF2 it had the lowest surface energy of 8 endings of 5 low-index faces that aren't polar, each in its smallest cell, at chemical potentials midway between those of the film's equilibria with its two neighbouring solids. In rev-vdW-DF2's tests of this slab with Cl, CO and an adatom, a finer k-mesh than the energies' moved an energy of adsorption by up to 0.02 eV (0.9%), a wider cell (where the site was the same) by 0.02 eV (0.9%), and more held layers by 0.02 eV (1.2%), where the percentages are of those energies' mean size.", "method": "Plane-wave PAW DFT in our DFT code. rev-vdW-DF2 made the structures and vibrations, from starts that learned potentials proposed, and r²SCAN+rVV10, optB88-vdW and RPBE are single points on those structures. optB88-vdW is close kin to rev-vdW-DF2, so their agreement shows little, and RPBE has no dispersion, so it binds large fragments too weakly. A star marks what is adsorbed. Each fragment is alone in its cell on a clean face, where a film that grows is crowded and rough. Energies are electronic, with no zero-point energy unless they say so. The slab is Al48Ru36, with its lowest 48 atoms held, in a cell of 1.07 nm² by 25 Å, with a dipole correction. Its k-mesh is 2×2 shifted for structures and 3×3 for energies, which are extrapolated from a Gaussian smearing of 0.2 eV. Each energy had a search for lower electronic states. rev-vdW-DF2's also tested for a magnet, and the other methods have spin only where it found one. Wavenumbers are with the slab held still, so by the reduced mass the stretch of a bond to one of its atoms is too low, by up to about half where that atom is much the lighter. Reactants and products are each at their lowest found, and apart, from runs that aren't among those timed here. For a metal complex that any cycle doses, a whole silane, H2, O2, O3 and N2O, that is only among the forms in which it lands from the gas. Atoms count as bonded within 1.22 times the sum of their covalent radii plus 0.1 Å, and hollows of different stacking aren't told apart.", "search": "The learned potential PET-MAD began 18 scans and 40 guesses with the bonds half made, and refined the lowest, which it also tried at 24 other places. Another learned potential climbed from 32 copies of the lowest tops. DFT tried 1 of the lowest paths, and a lower one may exist. Moves between sites and conformers are taken to be faster than the step. One calculator jumped between all these structures, which is the likely cause of any warning on its trajectory's energy.", "known_errors": ["Against 15 barriers of small molecules on Ru, Rh, Ir and NiAl, derived from measurements (three are those of functionals that match molecular beams, one of them RPBE), the mean absolute error was 0.41 eV (46% of the mean size) in rev-vdW-DF2, 0.50 (55%) in r²SCAN+rVV10, 0.35 (39%) in optB88-vdW and 0.16 (18%) in RPBE. On average rev-vdW-DF2 put the 7 from the gas 0.56 eV (77%) too low, the 5 splittings on the surface 0.29 eV (31%) too low and the 3 recombinations 0.28 eV (22%) too high. In rev-vdW-DF2, 29 differences between them of over 0.2 eV (0.87 on average) were 58% off, and 86% had the right sign. So rev-vdW-DF2 missed our pass mark (0.2 eV and 25%, with differences under 50% off and 85% right in sign). RPBE met it. Trends between faces are barely tested. No measured case had a halogen, a precursor or a large ligand, or was on Mo or a silicide.", "In all 26 whole reactions that were checked against tabulated enthalpies (of metal halides, carbonyls and RuO₄), all four methods put the way from the gaseous precursor to the film too far uphill, by a mean 1.6 to 1.9 eV a molecule (47% to 57% of the mean size). Their spread doesn't show this error, and how it's shared among the steps is unknown.", "A random 162 steps were searched again on PET-MAD alone, about three times as hard and from another seed. In rev-vdW-DF2 its top was over 0.1 eV lower (about 14% of a typical barrier) in 24, and that much higher in 11. Only 10 of the lower ones were converged saddles that lead to the products, and those were at most 0.5 eV lower.", "As a test of the program alone, VASP made r²SCAN+rVV10 single points on the same structures for 1099 steps of smaller fragments without spin. Its barriers differed from our DFT code's by a mean 0.004 eV (0.6% of their mean size), and by at most 0.03."], "outcome": "The top is a saddle that was converged on DFT's forces, with a negative curvature along its mode. DFT relaxations from its two sides gave the structures before and after it. Those could stop at 0.05 eV/Å, so either may be a shelf and no true minimum.", "top_above_the_reactants_eV": {"rev-vdW-DF2": 0.53, "r²SCAN+rVV10": 0.66, "optB88-vdW": 0.49, "RPBE": 0.41, "range": "0.25 eV, 48% of their mean size (0.17 eV without RPBE)"}, "reaction_energy_eV": {"rev-vdW-DF2": 0.28, "r²SCAN+rVV10": 0.42, "optB88-vdW": 0.25, "RPBE": 0.08, "range": "0.34 eV, 132% of their mean size (0.17 eV without RPBE)", "signs": "agree"}, "rates": {"about": "By transition-state theory, at kT/h over the highest in free energy of the top and the two sides, with no tunnelling, diffusion or count of equivalent paths. Where two fragments meet, a constant is per site, and is to be multiplied by both coverages. The adsorbate's atoms vibrate harmonically on a rigid slab, with imaginary modes and those under 50 cm⁻¹ raised to that, which understates the entropy of what is loosely bound.", "°C": [200, 300, 400], "forward": {"rev-vdW-DF2_zero_point_change_to_the_top_eV": -0.01, "rev-vdW-DF2_prefactor_over_the_top_at_300_°C_per_s": "7.5e+12", "log10_rate_constant_per_s": {"rev-vdW-DF2": [7.4, 8.3, 9.0], "r²SCAN+rVV10": [5.9, 7.1, 8.0], "optB88-vdW": [7.7, 8.7, 9.3], "RPBE": [8.6, 9.3, 9.9], "range": [2.7, 2.2, 1.9], "range_without_RPBE": [1.8, 1.6, 1.3]}}, "backward": {"rev-vdW-DF2_zero_point_change_to_the_top_eV": -0.01, "rev-vdW-DF2_prefactor_over_the_top_at_300_°C_per_s": "2.1e+12", "log10_rate_constant_per_s": {"rev-vdW-DF2": [9.8, 10.3, 10.6], "r²SCAN+rVV10": [9.8, 10.2, 10.6], "optB88-vdW": [9.8, 10.3, 10.6], "RPBE": [8.9, 9.5, 9.9], "range": [0.9, 0.8, 0.7], "range_without_RPBE": [0.0, 0.1, 0.0]}}}, "in_rev-vdW-DF2": {"apart": {"AlH(CH3)2F*": "Al to 4 Al and 1 Ru; C to 1 Al (×2); F to 1 Al; H to 1 Al", "AlH(CH3)2*": "Al to 4 Al and 1 Ru; C to 1 Al; H to 1 Al", "F*": "F to 1 Al"}, "along_the_path": {"before": {"eV_against_the_top_on_the_structures_mesh": -0.54, "parting_Al1–F10_Å": 1.97, "bonded": "Al to 4 Al and 1 Ru; C to 1 Al; F to 1 Al; H to 1 Al"}, "top": {"eV_against_the_top_on_the_structures_mesh": 0.0, "parting_Al1–F10_Å": 3.39, "bonded": "Al to 4 Al and 1 Ru; C to 1 Al; F to 2 Al; H to 1 Al"}, "after": {"eV_against_the_top_on_the_structures_mesh": -0.01, "parting_Al1–F10_Å": 3.56, "bonded": "Al to 4 Al and 1 Ru; C to 1 Al; F to 2 Al; H to 1 Al"}}, "at_the_top": {"bonds_to_the_slab_Å": {"Al1–Al(s)": [2.59, 2.62, 2.93, 2.99], "Al1–Ru(s)": [2.64], "C2–Al(s)": [2.34], "F10–Al(s)": [1.85, 2.18], "H11–Al(s)": [1.75]}, "own_bonds_Å": {"Al1–C2": 2.08, "Al1–C6": 1.98, "Al1–H11": 1.76}, "bader_charge_e": -1.26, "bader_charges_e": {"Al1": 2.11, "C2": -0.86, "C6": -0.7, "F10": -0.95}, "work_function_eV": {"clean": 3.36, "with_it": 3.71}, "d_band_centre_of_the_bonded_atoms_when_clean_eV": -1.24, "largest_move_of_a_slab_atom_Å": 0.36, "wavenumbers_cm-1": "67i 73 105 128 133 163 168 182 192 243 265 382 472 530 602 610 638 661 693 1180 1202 1265 1327 1378 1393 1396 1401 2894 2910 2946 2971 2998 3001", "structure_Å": "Al1 0.00 0.00 1.72; C2 1.94 0.12 2.48; H3 1.73 0.92 3.21; H4 2.00 -0.85 3.01; H5 2.98 0.33 2.16; C6 -1.09 -0.93 3.10; H7 -1.01 -0.40 4.06; H8 -2.17 -0.99 2.87; H9 -0.73 -1.96 3.25; F10 1.37 -3.10 1.57; H11 -0.46 1.69 1.86; Ru(s) -0.09 -0.27 -0.90; Al(s) 0.41 -2.48 0.12; Al(s) -0.56 1.97 0.14; Al(s) 2.09 0.17 0.15; Al(s) -2.28 -0.70 0.03; Al(s) 2.70 -3.92 0.06"}}, "run_times": ["a search for a fragment's poses with the learned potential PET-MAD (95 atoms): 429 s on 16 vCPUs (AMD EPYC).", "a search for a step's saddles with the learned potential PET-MAD (95 atoms): 1,317 s on 16 vCPUs (AMD EPYC).", "rev-vdW-DF2 search for a saddle and its ends in our DFT code, with the learned potential PET-MAD choosing the steps (95 atoms): 1,128 s on 16 vCPUs (Intel Xeon).", "rev-vdW-DF2 relaxation of a slab in our DFT code (84 atoms): 28 s on 16 vCPUs (AMD EPYC).", "rev-vdW-DF2 single point on a slab in our DFT code, with a search for lower electronic states, 3 runs (84 to 95 atoms): 19 to 304 s each on 16 vCPUs (AMD EPYC).", "r²SCAN+rVV10 single point on a slab in our DFT code, with a search for lower electronic states, 2 runs (84 to 95 atoms): 89 to 222 s each on 16 vCPUs (AMD EPYC, Intel Xeon).", "optB88-vdW single point on a slab in our DFT code, with a search for lower electronic states, 2 runs (84 to 95 atoms): 42 to 61 s each on 16 vCPUs (AMD EPYC).", "RPBE single point on a slab in our DFT code, with a search for lower electronic states, 2 runs (84 to 95 atoms): 21 to 37 s each on 16 vCPUs (AMD EPYC).", "searches for saddles and their ends with a learned potential, and not DFT (95 atoms): 23 s on one shared H100.", "rev-vdW-DF2 force constants of an adsorbate by finite differences in our DFT code, 2 runs (95 atoms): 374 to 431 s each on 16 vCPUs (AMD EPYC)."]}